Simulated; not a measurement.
{"formula": "Sc3Ga", "space_group": "Immm", "property": "plasma frequency and Fermi velocity", "method": {"name": "r²SCAN", "program": "The DFT code and BoltzTraP2 26.3.1", "known_error": "In our tests on 28 metals, its plasma frequencies missed the measured ones by 13% in the median and were mostly too high, most of all in the magnets Fe and FeSn, at 1.7 and 2.6 times the measured."}, "notes": ["BoltzTraP2 interpolated the bands from 408 irreducible k-points. The sums over the Fermi surface are at 300 K, without spin–orbit coupling. The plasma frequency is Drude's, unscreened. All electrons are taken to have one mean free path λ, which isn't calculated. Correlations that make electrons heavier are left out."], "caution": "The crystal's structure or ground state is in some doubt; see the notes after the results.", "values": {"plasma_frequency_eV": 3.3, "rms_fermi_velocity_1e5_m_per_s": 3.21, "resistivity_times_mean_free_path_1e-16_ohm_m2": 15.4, "lowest_plasma_frequency_eV": 2.89, "highest_plasma_frequency_eV": 3.57, "resistivity_times_mean_free_path_along_best_axis_1e-16_ohm_m2": 14.0, "resistivity_times_mean_free_path_along_worst_axis_1e-16_ohm_m2": 18.6}, "structure": {"cell": {"a": 3.506, "b": 4.774, "c": 10.316}, "sites": [["Sc", "2a", 0, 0, 0], ["Sc", "4j", 0.5, 0, 0.2829], ["Ga", "2c", 0.5, 0.5, 0]], "relaxed_in": "r²SCAN", "starting_structure": "a calculated one from the Alexandria database"}, "ground_state": {"method": "r²SCAN", "program": "dft", "energy_above_hull_meV_per_atom": 50, "magnetic_order": "none"}, "notes_on_the_results": {"notes": ["The plasma frequency is 3.57 eV along a, 3.41 along b and 2.89 along c, with a root mean square of 3.30. On their own k-mesh, these sums have 0.87 states per eV and atom at the Fermi level.", "The resistivity times λ is 14.0 × 10⁻¹⁶ Ω m² along a, 14.4 along b and 18.6 along c, with a harmonic mean of 15.4.", "The remaining notes are on the crystal's structure and ground state.", "Another structure of this formula, one from the Materials Project in space group P6_3/mmc, lies 23 meV per atom below the crystal."]}, "run_times": {"this_property": ["r²SCAN single point with band energies, 3 runs (4 atoms, 540 k-points): from 13 s (bands at 408 k-points) to 19 s (bands at 320 k-points) on 4 vCPUs (Intel Xeon), summing to 48 s.", "BoltzTraP2, band interpolation and Boltzmann transport, 2 runs (4 atoms, 4 bands): 4 s (162 irreducible k-points) and 4 s (408 irreducible k-points) on 4 vCPUs (AMD EPYC).", "Together these used 3.7 vCPU-minutes."]}}